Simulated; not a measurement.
{"formula": "Tl2HgPdF6", "space_group": "Fm-3m", "property": "relaxed structure and formation energy", "method": {"name": "r²SCAN", "program": "our DFT code", "known_error": "On oxides and halides in our tests, it missed measured formation enthalpies by 0.07 eV per atom and volumes by 1% on average. Its competing phases and elements may have used any of our builds. Put on one zero, their energies agreed within 0.13 meV per atom in nine of ten, but about one magnetic run in fifty ended in another state."}, "notes": ["A learned potential took the relaxation's first steps, and DFT finished it. No distortion of lower symmetry was looked for, except any that an order of spins or orbitals brings, so the crystal may be unstable against one.", "The values with spin–orbit coupling rest on a further run, with no atom moved and the spins started along c. All the others leave it out. In our tests on six compounds, our DFT code and VASP differed by 0.01 eV per atom on average in the coupling's effect on the formation energy.", "The hull is built from a list of measured and predicted phases of these elements, in the same method. Most of those were relaxed by a learned potential and then loosely by DFT, which in a few left the potential's cell as it was.", "In our tests the cohesive energies of 22 transition metals missed by 0.4 eV per atom on average, and a compound carries its elements' errors in proportion.", "Without spin–orbit coupling, which lowers free atoms of Tl, Pb, Bi and Po, the cohesive energy is too high.", "Our list of phases has no other structure of this formula, so none was compared.", "Its gap is called direct or indirect in the zone of the magnetic cell, which is twice as large as the crystal's primitive cell and folds its bands.", "r²SCAN can choose the wrong magnetic order, or give one to a crystal that really has none."], "caution": "Some of these results are doubtful; see the notes after them.", "values": {"formation_energy_eV_per_atom": -1.68, "energy_above_hull_meV_per_atom": 37, "cohesive_energy_eV_per_atom": 3.08, "band_gap_eV": 0.72, "gap_is_direct": false, "least_direct_gap_eV": 1.2, "density_g_per_cm3": 8.0, "volume_Å3_per_atom": 17.22, "magnetic_order": "antiferromagnetic", "kind_of_order_is_decided_in_this_method": true, "net_moment_μB_per_formula_unit": 0.0, "formation_energy_with_spin_orbit_eV_per_atom": -1.634, "band_gap_with_spin_orbit_eV": 0.67, "dimensions_of_bonding": 3, "is_polar": false, "nearest_neighbours_Å": {"Pd–F": 2.14, "Hg–F": 2.27, "Tl–F": 3.12}, "neighbours": {"Tl": "12 F at 3.12 Å [TlF₁₂ cuboctahedron]", "Hg": "6 F at 2.27 Å [HgF₆ octahedron]", "Pd": "6 F at 2.14 Å [PdF₆ octahedron]", "F": "1 Pd at 2.14 Å, 1 Hg at 2.27 Å (Pd–F–Hg 180°) and 4 Tl at 3.12 Å"}, "shortest_distances_of_other_pairs_Å": {"Tl–Hg": 3.82, "Tl–Pd": 3.82}, "lowest_mixture_of_other_formulas": [{"formula": "TlPdF3", "space_group": "Pm-3m", "share_of_atoms": 0.5, "formation_energy_eV_per_atom": -1.678, "structure_is_from": "the Materials Project"}, {"formula": "Tl3F5", "space_group": "Pnma", "share_of_atoms": 0.267, "formation_energy_eV_per_atom": -2.007, "structure_is_from": "Alexandria"}, {"formula": "HgF", "space_group": "I4/mmm", "share_of_atoms": 0.133, "formation_energy_eV_per_atom": -1.358, "structure_is_from": "the Materials Project"}, {"formula": "HgF2", "space_group": "Fm-3m", "share_of_atoms": 0.1, "formation_energy_eV_per_atom": -1.614, "structure_is_from": "the Materials Project"}], "energy_above_that_mixture_meV_per_atom": 37}, "structure": {"cell": {"a": 8.831}, "sites": [["Tl", "8c", 0.25, 0.25, 0.25], ["Hg", "4a", 0, 0, 0], ["Pd", "4b", 0.5, 0.5, 0.5], ["F", "24e", 0.2573, 0, 0]], "relaxed_in": "r²SCAN", "before_relaxation": {"source": "a calculated one from the Open Quantum Materials Database", "space_group": "Fm-3m", "cell": {"a": 8.665}, "sites": [["Tl", "8c", 0.25, 0.25, 0.25], ["Hg", "4a", 0, 0, 0], ["Pd", "4b", 0.5, 0.5, 0.5], ["F", "24e", 0.26, 0, 0]]}}, "notes_on_the_results": {"notes": ["Through its 12 F, Tl shares faces with 6 Tl, 4 Hg and 4 Pd, and corners with 12 Tl. Through its 6 F, Hg shares faces with 8 Tl, and corners with 6 Pd. Through its 6 F, Pd shares faces with 8 Tl, and corners with 6 Hg.", "The formation energy is relative to hcp Tl, solid Hg, fcc Pd (ferromagnetic in r²SCAN, unlike the real metal; the moments lower that metal by about 10 meV per Pd atom) and F₂ molecules.", "In its magnetic order, a distortion strains the crystal by up to 0.5%, which is averaged out in the structure that is given.", "Without a U, the gap in r²SCAN of a compound with moments on an open d shell can be several times too narrow."]}, "run_times": {"relaxation_and_ground_state": ["The learned potential PET-MAD, first guess at the structure, which DFT may not use (10 atoms): 7 s on 4 vCPUs (Intel Xeon).", "Our DFT code, r²SCAN single point, 8 runs: from 4 s (10 atoms, 5×5×5 k-mesh, light settings) to 31 s (20 atoms, 64 k-points, spin-polarised, light settings) on 4 vCPUs (Intel Xeon), summing to 89 s.", "Our DFT code, r²SCAN relaxation, 4 runs (spin-polarised): from 7 s (10 atoms, 6×6×6 k-mesh, 6 steps) to 17 s (20 atoms, 64 k-points, 5 steps) on 16 vCPUs (Intel Xeon), summing to 47 s.", "Our DFT code, r²SCAN single point with band energies, 3 runs (20 atoms, spin-polarised): from 11 s (36 k-points, bands at 12 k-points) to 15 s (108 k-points, bands at 20 k-points) on 16 vCPUs (Intel Xeon), summing to 41 s.", "Our DFT code, r²SCAN+SOC single point with band energies (20 atoms, 36 k-points, bands at 12 k-points): 18 s on 16 vCPUs (AMD EPYC).", "Together these used 35 vCPU-minutes."]}}